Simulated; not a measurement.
{"formula": "BaCdOTe", "space_group": "P6_3mc", "property": "effective masses", "method": {"name": "r²SCAN+rVV10 without spin–orbit coupling or phonons, as the bare bands' conductivity masses, averaged over each edge's carriers at 300 K", "program": "The DFT code and BoltzTraP2 26.3.1", "known_error": "In our tests against HSE06 with spin–orbit coupling, r²SCAN's mean masses were 8% off for the electrons of 12 semiconductors and 13% off for the holes of nine, which were mostly too light."}, "notes": ["A carrier's mass is the harmonic mean over directions.", "The distance to the next band is the least at one k-point, among the states within 0.1 eV of the edge.", "Spin–orbit coupling on its heavy atoms can change the masses markedly.", "The remaining notes are on the crystal's structure and ground state.", "The gap of an oxide of Zn, Cd, In or tetravalent Sn in r²SCAN+rVV10 is often half the real one.", "With spin–orbit coupling a gap in r²SCAN+rVV10 is usually too narrow, so it needn't be nearer the real one than the gap without."], "values": {"electron_mass_mₑ": 0.22, "electron_masses_by_direction_mₑ": {"in the ab plane": 0.2, "along c": 0.31}, "electron_density_of_states_mass_mₑ": 0.22, "effective_density_of_conduction_states_at_300_K_per_cm3": 2.6e+18, "conduction_bottom_at": "Γ", "distance_to_the_next_conduction_band_eV": 0.48, "hole_mass_mₑ": 0.79, "hole_masses_by_direction_mₑ": {"in the ab plane": 0.56, "along c": 3.6}, "hole_density_of_states_mass_mₑ": 1.6, "effective_density_of_valence_states_at_300_K_per_cm3": 5e+19, "valence_top_at": "Γ", "distance_to_the_next_valence_band_eV": 0.0}, "structure": {"cell": {"a": 4.436, "c": 13.067}, "sites": [["Ba", "2b", "1/3", "2/3", 0], ["Cd", "2a", 0, 0, 0.2062], ["O", "2a", 0, 0, 0.0438], ["Te", "2b", "1/3", "2/3", 0.2957]], "relaxed_in": "r²SCAN+rVV10", "starting_structure": "a calculated one from the Alexandria database"}, "ground_state": {"method": "r²SCAN+rVV10", "program": "dft", "energy_above_hull_meV_per_atom": 0, "magnetic_order": "none"}, "notes_on_the_results": {"notes": ["Two bands meet at the valence top, to within 5 meV."]}, "run_times": {"this_property": ["r²SCAN+rVV10 single point with band energies, 4 runs (8 atoms, 50 k-points): from 13 s (bands at 42 k-points) to 31 s (bands at 44 k-points) on 4 vCPUs, summing to 1.7 min.", "r²SCAN+rVV10 single point with band energies, 2 runs (8 atoms, 50 k-points, bands at 320 k-points): 9 to 17 s each on 16 vCPUs (AMD EPYC).", "BoltzTraP2, band interpolation and Boltzmann transport (8 atoms, 6 bands, 165 irreducible k-points): 15 s on 4 vCPUs (Intel Xeon).", "Together these used 15 vCPU-minutes."]}}